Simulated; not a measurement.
{"formula": "Sr3H5Cl", "space_group": "Cmcm", "property": "refractive index and optical absorption", "method": {"name": "r²SCAN by independent particles, moved to HSE06's gap, without excitons, local fields, phonons or spin–orbit coupling", "program": "dft", "known_error": "In our tests on 54 crystals with direct gaps over 1.2 eV, it missed the refractive index measured below the gap by 3% on average, while Abbe numbers were about a quarter too high, and absorption near the edge was often only half the measured."}, "notes": ["The onsets share the error of HSE06's gap. In our tests on 150 semiconductors to which it gave 1 to 4 eV, HSE06 missed the measured gap by 0.3 eV on average, and was up to about 1 eV too narrow in ionic ones.", "The remaining notes are on the crystal's structure and ground state.", "The gap in r²SCAN is typically 20 to 30% too narrow, by our tests."], "structure": {"cell": {"a": 4.016, "b": 13.416, "c": 11.361}, "sites": [["Sr", "4c", 0, 0.081, 0.25], ["Sr", "8f", 0, 0.3759, 0.0454], ["H", "4a", 0, 0, 0], ["H", "8f", 0, 0.1932, 0.0695], ["H", "8f", 0, 0.4582, 0.6399], ["Cl", "4c", 0, 0.8501, 0.25]], "relaxed_in": "r²SCAN", "starting_structure": "a calculated one from the Alexandria database"}, "values": {"refractive_index_at_long_wavelengths": 1.86, "electronic_permittivity": 3.47, "refractive_index_at_589_nm": 1.92, "refractive_index_at_589_nm_by_polarisation": {"along a": 1.92, "along b": 1.92, "along c": 1.93}, "birefringence_at_long_wavelengths": 0.01, "birefringence_at_589_nm": 0.012, "abbe_number": 20, "onset_of_direct_absorption_at_1_per_μm_eV": 4.03, "onset_above_band_gap_eV": 0.81, "onset_of_direct_absorption_at_10_per_μm_eV": 4.37, "direct_absorption_at_589_nm_per_μm": 0, "efficiency_of_an_ideal_solar_cell_0.5_μm_thick_by_direct_absorption_percent": 0.2}, "ground_state": {"method": "r²SCAN", "program": "dft", "energy_above_hull_meV_per_atom": 32, "magnetic_order": "none"}, "notes_on_the_results": {"notes": ["Every transition is moved up by 0.46 eV, which makes the least direct gap 3.35 eV, as in HSE06. The band gap in HSE06 is 3.22 eV, and without phonons nothing is absorbed between the two.", "The transition across r²SCAN's least direct gap, at Γ, is weak: its Kane energy 2|p|²/m is 0.09 eV, as a mean over polarisations (0.00 along a, 0.00 along b and 0.28 along c). The first transition at that point whose mean Kane energy is 1 eV or more lies 0.73 eV higher.", "Direct absorption that is under 1 per μm, but can still matter in a thick piece, begins at the least direct gap of 3.35 eV.", "Some polarisation reaches 1 per μm at 3.79 eV, and at 4.41 eV all of them do, a spread of 0.62 eV. By axis, it is first reached at 4.41 eV along a, 4.19 eV along b and 3.79 eV along c. In between, the strongest absorption falls back to 0.88 per μm, at 3.95 eV.", "Up to 10 eV, the mean ε₂, smoothed by 0.1 eV, has a peak of 4.7 at 6.7 eV."]}, "run_times": {"this_property": ["HSE06 single point with band energies (18 atoms, 48 k-points, bands at 1 k-point): 30 s on 16 vCPUs (Intel Xeon).", "r²SCAN single point with independent-particle optics (18 atoms, 81 k-points, 134 bands, k·p interpolation between the k-points): 95 s on 4 vCPUs (Intel Xeon).", "r²SCAN single point with independent-particle optics (18 atoms, 81 k-points, 1 k-point for the optics, 61 empty bands): 29 s on 4 vCPUs (Intel Xeon).", "Together these used 16 vCPU-minutes."]}}